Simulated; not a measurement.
{"formula": "LaScMoO6", "space_group": "P312", "property": "relaxed structure and formation energy", "method": {"name": "r²SCAN", "program": "dft", "known_error": "On oxides and halides in our tests, it missed measured formation enthalpies by 0.07 eV per atom and volumes by 1% on average. Its competing phases and elements may have used one too. Put on one zero, their energies agreed within 0.13 meV per atom in nine of ten, but about one magnetic run in fifty ended in another state."}, "notes": ["A learned potential took the relaxation's first steps, and DFT finished it. No distortion of lower symmetry was looked for, except any that an order of spins or orbitals brings, so the crystal may be unstable against one.", "The hull is built from a list of measured and predicted phases of these elements, in the same method. Most of those were relaxed by a learned potential and then loosely by DFT, which in a few left the potential's cell as it was.", "In our tests the cohesive energies of 22 transition metals missed by 0.4 eV per atom on average, and a compound carries its elements' errors in proportion.", "Our list of phases has no other structure of this formula, so none was compared.", "The gap in r²SCAN is typically 20 to 30% too narrow, by our tests."], "values": {"formation_energy_eV_per_atom": -3.096, "energy_above_hull_meV_per_atom": 66, "cohesive_energy_eV_per_atom": 6.5, "band_gap_eV": 2.94, "gap_is_direct": true, "least_direct_gap_eV": 2.94, "density_g_per_cm3": 5.02, "volume_Å3_per_atom": 13.82, "magnetic_order": "none", "dimensions_of_bonding": 3, "is_polar": false, "nearest_neighbours_Å": {"Mo–O": 1.92, "Sc–O": 2.08, "La–O": 2.45}, "neighbours": {"La": "6 O at 2.45 Å [LaO₆ octahedron, angles 88 to 96°]", "Sc": "6 O at 2.08 Å [ScO₆ octahedron, angles 76 to 95°]", "Mo": "6 O at 1.92 Å [MoO₆ octahedron, angles 84 to 94°]", "O": "1 Mo at 1.92 Å, 1 Sc at 2.08 Å (Mo–O–Sc 100°) and 1 La at 2.45 Å"}, "shortest_distances_of_other_pairs_Å": {"Sc–Mo": 3.06, "La–Sc": 3.99, "La–Mo": 3.99}, "lowest_mixture_of_other_formulas": [{"formula": "La2Mo2O9", "space_group": "P-1", "share_of_atoms": 0.722, "formation_energy_eV_per_atom": -2.894, "structure_is_by_analogy": true}, {"formula": "Sc2O3", "space_group": "Ia-3", "share_of_atoms": 0.278, "formation_energy_eV_per_atom": -3.857, "structure_is_from": "the Materials Project"}], "energy_above_that_mixture_meV_per_atom": 66}, "structure": {"cell": {"a": 5.301, "c": 5.112}, "sites": [["La", "1a", 0, 0, 0], ["Sc", "1d", "1/3", "2/3", 0.5], ["Mo", "1f", "2/3", "1/3", 0.5], ["O", "6l", 0.3808, 0.0236, 0.7123]], "relaxed_in": "r²SCAN", "before_relaxation": {"source": "a calculated one from the Alexandria database", "space_group": "P312", "cell": {"a": 5.356, "c": 5.142}, "sites": [["La", "1a", 0, 0, 0], ["Sc", "1d", "1/3", "2/3", 0.5], ["Mo", "1f", "2/3", "1/3", 0.5], ["O", "6l", 0.377, 0.0219, 0.7135]]}}, "notes_on_the_results": {"notes": ["Through its 6 O, La shares corners with 6 Sc and 6 Mo. Through its 6 O, Sc shares edges with 3 Mo, and corners with 6 La. Through its 6 O, Mo shares edges with 3 Sc, and corners with 6 La.", "The formation energy is relative to double hcp La, hcp Sc (ferromagnetic in r²SCAN, unlike the real metal; the moments lower that metal by about 40 meV per Sc atom), bcc Mo and O₂ molecules.", "No moments survive from a start with parallel spins.", "The band gap is direct, at Γ. The valence bands are as high at M, to within 0.01 eV."]}, "run_times": {"relaxation_and_ground_state": ["The learned potential PET-MAD, first guess at the structure, which DFT may not use (9 atoms): 14 s on 4 vCPUs (AMD EPYC).", "r²SCAN single point, 2 runs (9 atoms): 10 s (81 k-points, spin-polarised) and 13 s (392 k-points) on 4 vCPUs (AMD EPYC).", "r²SCAN relaxation (9 atoms, 81 k-points, 5 steps): 11 s on 4 vCPUs (AMD EPYC).", "r²SCAN single point with band energies, 2 runs (9 atoms, 81 k-points): 10 s (bands at 21 k-points) and 13 s (bands at 65 k-points) on 4 vCPUs (AMD EPYC).", "Together these used 4.7 vCPU-minutes."]}}